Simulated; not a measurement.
{"subject": "A step of wet etching: the Ge–H bond of Ge(OH)₃–H, attacked in water by water, with 3 further water molecules", "context": "The molecule can be a dissolved product of etching. The etchant is met in rinses and every aqueous bath. Clusters and etchants are crossed systematically, so this needn't be a workable etch, and one step's rate isn't a film's etch rate.", "cluster_smiles": "[OH][Ge:1]([OH])([OH])[H:2]", "etchant_smiles": "[OH2:3]", "numbered_atoms": "1 is the centre, 2 leaves it, and 3 or an atom like it attacks. Protons on N, O, S and halogens are free to move, so the names are of the starting forms.", "total_charge": 0, "method": {"search": "A learned potential (OrbMol-v2), with a correction for the solvent that we fitted to DFT, searched at random for the complexes, intermediates and saddles, with protons passing directly or by way of the other molecules. It kept only paths on which the named etchant breaks the named bond, though a water may bind the centre too, and which leave the cluster's other bonds whole. So an attack by another of the molecules, on another bond or on a capping group may be faster. Most of that search ran on a quicker network that we taught to copy the potential, which then refined the lowest. All structures are closed shells, so no path by way of radicals, or of the solid's own electrons and holes, was searched.", "structures_and_vibrations": "B3LYP-D4 in PySCF, in a C-PCM continuum of water with SMD's radii (but at least 2 Å for metals), then converged the lowest candidates, followed each saddle downhill to both its ends by relaxations in short steps, and gave the vibrations, by differences of its forces. Its basis is def2-SVP on H to F, and def2-TZVP on heavier atoms without the main groups' f functions, with diffuse functions on N, chalcogens and halogens. Every structure, vibration and energy here is from DFT or beyond. ", "energies": "Final energies are single points by PySCF, in the def2-TZVPD basis with density fitting, in SMD's continuum of water at 25 °C, with SMD18's radii for Br and I and at least 2 Å for each metal. Elements past Kr have def2's scalar-relativistic core potentials, and there is no other relativity, no spin–orbit coupling and no counterpoise correction. The second continuum is C-PCM, with 1.2 times the van der Waals radii (1.32 Å for H, and at least 2.4 Å for metals) and no surface tensions. The values in a vacuum are on the same structures. There most ions with two or more negative charges don't bind their last electrons, which only the basis holds in. CCSD(T) is a composite estimate of its basis limit in a vacuum, with ωB97M-V's solvation energy added: Hartree–Fock in quadruple zeta, MP2's correlation extrapolated from triple and quadruple zeta (both by PySCF), and Psi4's DLPNO-CCSD(T) less its local MP2 in triple zeta, with its normal cut-offs, but for a tight one on pairs and looser ones on triples. The bases are jun-cc-pV(n+d)Z for H, B to F and Al to Cl, cc-pwCVnZ for the d block, and aug-cc-pwCVnZ less its highest diffuse shell for the heavier p block, with core potentials from Cu on. The d block's outer cores and the heavier p block's d shells are correlated, and other cores are frozen. On 14 small reactions of ours, the local approximation was 0.014 eV (0.6% of their mean size) from canonical CCSD(T) on average, and at most 0.04 eV (3%), and bound every complex a little too weakly.", "charges_and_bond_orders": "Charges, Wiberg's bond orders (both in intrinsic atomic orbitals) and frontier levels are ωB97M-V's in SMD. Atoms are numbered by their lines in that point's own structure, and angles are in degrees.", "free_energies": "A free energy adds to each method's energy the zero-point and thermal terms of a rigid rotor and harmonic oscillator, with Grimme's free-rotor entropy for soft modes, at 1 mol/L. Each state is the lowest arrangement that was found for it, with no symmetry number or entropy of conformers, so values are for one bond. Changes of conformer and of hydrogen bonds, the moves of protons away from an intermediate's centre or within the reactants' and products' complexes, and a metal's uptake of water are all taken to be fast.", "barriers_and_rates": "The barrier is the largest rise in free energy along the path, from the separate reactants, their complex, or any intermediate that is reached before that rise's top. B3LYP-D4, with estimated thermal terms, judges which minima off the path are so reached. But where such a minimum seemed deep enough to raise the barrier, and its way in lay within about 30 kJ/mol of that top, ωB97M-V at 25 °C settles it for all methods. Every method's barrier is along the path that is lowest by ωB97M-V, which needn't be its own lowest. Rates are Eyring's, with no tunnelling or recrossing. The continuum is that of pure water at 25 °C at every temperature, which is a rough stand-in for a hot or concentrated bath, and its own entropy is counted in the energy. Bringing molecules together costs a gas's entropy here, so a barrier from the separate reactants probably grows too fast with temperature, by roughly 15 kJ/mol in 100 K, and these rates give no reliable activation energy."}, "known_errors": "These calculations missed their check against measurements, in every method. On 31 measured rates of molecules in water, ωB97M-V's barriers are 13 kJ/mol (17%) off on average, which is over a hundredfold in rate. It orders 49 of 53 clearly different pairs of molecules' rates rightly, but its differences are about as far off as the measured ones are large. Against 19 etch rates of Si, Ge and their compounds, each taken as one site's barrier, it's 27 kJ/mol (30%) off, and orders only 16 of 21 clear pairs rightly, so it doesn't predict selectivities. Its 22 activation energies are 30 kJ/mol (51%) too low on average. No molecule tested an oxidation, fluoride's attack on Si, or any bond of Si or Ge but Si–O, and nothing tested HfO₂, ZrO₂, a low-k film or any III–V compound but AlN. For bonds of Ge, ωB97M-V rightly makes SiGe slower than Si in TMAH, but with a barrier 40 kJ/mol (46%) too high. That of Ge in H₂O₂ is 57 (83%) too high, which wrongly makes it slower than Si there, though it really etches far faster. In our own tests, three new searches in place of the one, with an earlier and less thorough way of following them up, moved 102 barriers by 4 kJ/mol (6%) on average, 13 of them by over 10, and by at most 26. Converging and vibrating the structures again in a triple-zeta basis on every atom moved 21 smaller cases' barriers by 1.2 kJ/mol (1.4%) on average, and by at most 4. The forces leave out the grid's response. Adding it, on a finer grid, moved 34 structures' free energies by 0.3 kJ/mol on average (0.4% of a typical barrier), and by at most 3.", "separate_reactants": {"about": "The zero of every level is the cluster alone at 1 mol/L, and the etchant together with its waters at 13.8 mol/L, which is pure water's 55.3 shared among such clusters, each in the continuum.", "cluster": {"centre": "Ge2", "centre's_charge": 1.52, "centre's_neighbours": [{"atoms": "Ge2–H6", "group": "H, which leaves", "length_ang": 1.523, "bond_order": 0.88, "charge": -0.11}, {"atoms": "Ge2–O1", "group": "OH", "length_ang": 1.789, "bond_order": 0.76, "charge": -0.88, "hydrogen_bonds_accepted": 0, "angle_from_the_leaving_atom": 116}, {"atoms": "Ge2–O3", "group": "OH", "length_ang": 1.794, "bond_order": 0.77, "charge": -0.89, "hydrogen_bonds_accepted": 0, "angle_from_the_leaving_atom": 107}, {"atoms": "Ge2–O4", "group": "OH", "length_ang": 1.79, "bond_order": 0.76, "charge": -0.89, "hydrogen_bonds_accepted": 0, "angle_from_the_leaving_atom": 115}], "highest_filled_eV": -11.353, "lowest_empty_eV": 0.874}, "etchant_with_its_waters": {"molecules": "4 H₂O", "highest_filled_eV": -11.552}}, "mechanism": "associative: the centre takes a new group, and the bond breaks afterwards", "lowest_path_found": [{"point": "the reactants' complex", "molecules": "GeH₄O₃ + 4 H₂O", "free_energy_at_25_C_kJ_per_mol": {"ωB97M-V": 13.9, "PBE0-D3(BJ)": 10.5, "r²SCAN-D4": 7.9, "LC-ωPBE-D3(BJ)": 16.5, "CCSD(T)": 15.9, "ωB97M-V in C-PCM": 10.7}, "energy_without_thermal_terms_by_ωB97M-V_kJ_per_mol": -40.8, "centre": "Ge2", "centre's_charge": 1.48, "centre's_neighbours": [{"atoms": "Ge2–H5", "group": "H, which leaves", "length_ang": 1.521, "bond_order": 0.91, "charge": -0.09}, {"atoms": "Ge2–O1", "group": "OH", "length_ang": 1.801, "bond_order": 0.74, "charge": -0.87, "hydrogen_bonds_accepted": 1, "angle_from_the_leaving_atom": 112}, {"atoms": "Ge2–O3", "group": "OH", "length_ang": 1.788, "bond_order": 0.78, "charge": -0.9, "hydrogen_bonds_accepted": 0, "angle_from_the_leaving_atom": 110}, {"atoms": "Ge2–O4", "group": "OH", "length_ang": 1.789, "bond_order": 0.78, "charge": -0.9, "hydrogen_bonds_accepted": 0, "angle_from_the_leaving_atom": 109}]}, {"point": "saddle 1", "what": "Between the two ends of its descents, Ge2–O8 forms, H14 moves from O8 to O6 and H16 moves from O6 to O7.", "unstable_mode_per_cm": "712i", "that_mode_mostly_changes": ["O7–H16", "O6–H16"], "free_energy_at_25_C_kJ_per_mol": {"ωB97M-V": 77.9, "PBE0-D3(BJ)": 68.9, "r²SCAN-D4": 55.4, "LC-ωPBE-D3(BJ)": 77.7, "CCSD(T)": 97.6, "ωB97M-V in C-PCM": 78.1}, "energy_without_thermal_terms_by_ωB97M-V_kJ_per_mol": 26.9, "note": "By ωB97M-V, with the thermal terms, it lies under a neighbouring minimum, and so is no barrier from that side.", "centre": "Ge2", "centre's_charge": 1.45, "centre's_neighbours": [{"atoms": "Ge2–H5", "group": "H, which leaves", "length_ang": 1.535, "bond_order": 0.86, "charge": -0.14}, {"atoms": "Ge2–O1", "group": "OH", "length_ang": 1.838, "bond_order": 0.67, "charge": -0.85, "hydrogen_bonds_accepted": 1, "angle_from_the_leaving_atom": 125}, {"atoms": "Ge2–O3", "group": "OH", "length_ang": 1.894, "bond_order": 0.61, "charge": -0.95, "hydrogen_bonds_accepted": 0, "angle_from_the_leaving_atom": 92}, {"atoms": "Ge2–O4", "group": "OH", "length_ang": 1.851, "bond_order": 0.64, "charge": -0.85, "hydrogen_bonds_accepted": 1, "angle_from_the_leaving_atom": 120}, {"atoms": "Ge2–O8", "group": "OH", "length_ang": 1.978, "bond_order": 0.48, "charge": -0.86, "hydrogen_bonds_accepted": 1, "angle_from_the_leaving_atom": 92}], "other_changing_bonds": [{"atoms": "O6–H14", "length_ang": 1.061, "bond_order": 0.6}, {"atoms": "O6–H16", "length_ang": 1.208, "bond_order": 0.42}, {"atoms": "O7–H16", "length_ang": 1.212, "bond_order": 0.42}, {"atoms": "O8–H14", "length_ang": 1.444, "bond_order": 0.25}]}, {"point": "intermediate 1", "what": "an adduct", "molecules": "GeH₅O₄⁻ + H₃O⁺ + 2 H₂O", "free_energy_at_25_C_kJ_per_mol": {"ωB97M-V": 81.2, "PBE0-D3(BJ)": 74.2, "r²SCAN-D4": 62.5, "LC-ωPBE-D3(BJ)": 82.9, "CCSD(T)": 99.6, "ωB97M-V in C-PCM": 82.0}, "energy_without_thermal_terms_by_ωB97M-V_kJ_per_mol": 22.0, "centre": "Ge2", "centre's_charge": 1.45, "centre's_neighbours": [{"atoms": "Ge2–H5", "group": "H, which leaves", "length_ang": 1.537, "bond_order": 0.86, "charge": -0.14}, {"atoms": "Ge2–O1", "group": "OH", "length_ang": 1.898, "bond_order": 0.6, "charge": -0.95, "hydrogen_bonds_accepted": 0, "angle_from_the_leaving_atom": 91}, {"atoms": "Ge2–O3", "group": "OH", "length_ang": 1.841, "bond_order": 0.66, "charge": -0.85, "hydrogen_bonds_accepted": 1, "angle_from_the_leaving_atom": 126}, {"atoms": "Ge2–O4", "group": "OH", "length_ang": 1.866, "bond_order": 0.62, "charge": -0.83, "hydrogen_bonds_accepted": 1, "angle_from_the_leaving_atom": 119}, {"atoms": "Ge2–O8", "group": "OH", "length_ang": 1.946, "bond_order": 0.52, "charge": -0.89, "hydrogen_bonds_accepted": 1, "angle_from_the_leaving_atom": 93}]}, {"point": "saddle 2", "what": "Between the two ends of its descents, Ge2–H5 breaks and H18 moves from O8 to H5.", "unstable_mode_per_cm": "577i", "that_mode_mostly_changes": ["O8–H18", "H5–H18"], "free_energy_at_25_C_kJ_per_mol": {"ωB97M-V": 145.4, "PBE0-D3(BJ)": 133.6, "r²SCAN-D4": 116.0, "LC-ωPBE-D3(BJ)": 148.1, "CCSD(T)": 160.9, "ωB97M-V in C-PCM": 143.6}, "energy_without_thermal_terms_by_ωB97M-V_kJ_per_mol": 98.7, "centre": "Ge2", "centre's_charge": 1.67, "centre's_neighbours": [{"atoms": "Ge2–H5", "group": "H₂, which leaves", "length_ang": 1.827, "bond_order": 0.31, "charge": -0.2}, {"atoms": "Ge2–O1", "group": "OH", "length_ang": 1.815, "bond_order": 0.69, "charge": -0.84, "hydrogen_bonds_accepted": 1, "angle_from_the_leaving_atom": 84}, {"atoms": "Ge2–O3", "group": "OH", "length_ang": 1.799, "bond_order": 0.74, "charge": -0.87, "hydrogen_bonds_accepted": 0, "angle_from_the_leaving_atom": 83}, {"atoms": "Ge2–O4", "group": "OH", "length_ang": 1.815, "bond_order": 0.69, "charge": -0.84, "hydrogen_bonds_accepted": 1, "angle_from_the_leaving_atom": 84}, {"atoms": "Ge2–O9", "group": "OH", "length_ang": 1.829, "bond_order": 0.68, "charge": -0.91, "hydrogen_bonds_accepted": 0, "angle_from_the_leaving_atom": 175}], "other_changing_bonds": [{"atoms": "H5–H18", "length_ang": 0.919, "bond_order": 0.51}, {"atoms": "O8–H18", "length_ang": 1.366, "bond_order": 0.3}]}, {"point": "the products' complex", "molecules": "GeH₄O₄ + H₂ + 3 H₂O", "free_energy_at_25_C_kJ_per_mol": {"ωB97M-V": 2.7, "PBE0-D3(BJ)": 5.1, "r²SCAN-D4": -5.9, "LC-ωPBE-D3(BJ)": 5.6, "CCSD(T)": 2.5, "ωB97M-V in C-PCM": -0.4}, "energy_without_thermal_terms_by_ωB97M-V_kJ_per_mol": -23.5, "centre": "Ge2", "centre's_charge": 1.78, "centre's_neighbours": [{"atoms": "Ge2–H5", "group": "H₂, which leaves", "length_ang": 3.902, "bond_order": 0, "charge": 0.0}, {"atoms": "Ge2–O1", "group": "OH", "length_ang": 1.773, "bond_order": 0.79, "charge": -0.87, "hydrogen_bonds_accepted": 0}, {"atoms": "Ge2–O3", "group": "OH", "length_ang": 1.763, "bond_order": 0.8, "charge": -0.9, "hydrogen_bonds_accepted": 0}, {"atoms": "Ge2–O4", "group": "OH", "length_ang": 1.765, "bond_order": 0.8, "charge": -0.9, "hydrogen_bonds_accepted": 0}, {"atoms": "Ge2–O6", "group": "OH", "length_ang": 1.798, "bond_order": 0.71, "charge": -0.85, "hydrogen_bonds_accepted": 1}], "imaginary_modes_counted_as_real_per_cm": ["55i"]}], "barrier": {"at_25_C_kJ_per_mol": {"ωB97M-V": 145.4, "PBE0-D3(BJ)": 133.6, "r²SCAN-D4": 116.0, "LC-ωPBE-D3(BJ)": 148.1, "CCSD(T)": 160.9, "ωB97M-V in C-PCM": 143.6}, "range_over_the_methods_kJ_per_mol": 44.9, "that_range_as_percent_of_ωB97M-V's_barrier": 31, "by_ωB97M-V_it_runs": "from the separate reactants to saddle 2", "its_parts_by_ωB97M-V_kJ_per_mol": {"energy_in_a_vacuum": 89.1, "the_continuum": 9.6, "zero_point_energy": 1.2, "thermal_enthalpy": -2.9, "minus_T_times_entropy": 48.3}, "the_same_rise_by_the_structures'_B3LYP-D4_kJ_per_mol": 147.2}, "rates": [{"celsius": 25, "barrier_by_ωB97M-V_kJ_per_mol": 145.4, "log10_of_the_rate_per_second_in_pure_water": {"ωB97M-V": -12.7, "PBE0-D3(BJ)": -10.6, "r²SCAN-D4": -7.5, "LC-ωPBE-D3(BJ)": -13.2, "CCSD(T)": -15.4, "ωB97M-V in C-PCM": -12.4}}, {"celsius": 80, "barrier_by_ωB97M-V_kJ_per_mol": 154.6, "log10_of_the_rate_per_second_in_pure_water": {"ωB97M-V": -10.0, "PBE0-D3(BJ)": -8.3, "r²SCAN-D4": -5.7, "LC-ωPBE-D3(BJ)": -10.4, "CCSD(T)": -12.3, "ωB97M-V in C-PCM": -9.7}}, {"celsius": 160, "barrier_by_ωB97M-V_kJ_per_mol": 168.2, "log10_of_the_rate_per_second_in_pure_water": {"ωB97M-V": -7.3, "PBE0-D3(BJ)": -5.9, "r²SCAN-D4": -3.8, "LC-ωPBE-D3(BJ)": -7.7, "CCSD(T)": -9.2, "ωB97M-V in C-PCM": -7.1}}], "another_path": {"mechanism": "direct: no adduct of the new group was found to lie on the path", "points": ["the reactants' complex", {"point": "saddle 3", "what": "Between the two ends of its descents, Ge2–O8 forms, Ge2–H5 breaks, H16 moves from O7 to O9, H17 moves from O8 to O7 and H20 moves from O9 to H5.", "unstable_mode_per_cm": "672i", "that_mode_mostly_changes": ["O9–H20", "H5–H20"], "free_energy_at_25_C_kJ_per_mol": {"ωB97M-V": 145.7, "PBE0-D3(BJ)": 136.1, "r²SCAN-D4": 118.6, "LC-ωPBE-D3(BJ)": 148.9, "CCSD(T)": 161.7, "ωB97M-V in C-PCM": 147.0}, "energy_without_thermal_terms_by_ωB97M-V_kJ_per_mol": 103.0, "centre": "Ge2", "centre's_charge": 1.65, "centre's_neighbours": [{"atoms": "Ge2–H5", "group": "H₂, which leaves", "length_ang": 1.808, "bond_order": 0.33, "charge": -0.21}, {"atoms": "Ge2–O1", "group": "OH", "length_ang": 1.84, "bond_order": 0.66, "charge": -0.92, "hydrogen_bonds_accepted": 0, "angle_from_the_leaving_atom": 172}, {"atoms": "Ge2–O3", "group": "OH", "length_ang": 1.795, "bond_order": 0.75, "charge": -0.89, "hydrogen_bonds_accepted": 0, "angle_from_the_leaving_atom": 91}, {"atoms": "Ge2–O4", "group": "OH", "length_ang": 1.81, "bond_order": 0.72, "charge": -0.89, "hydrogen_bonds_accepted": 0, "angle_from_the_leaving_atom": 79}, {"atoms": "Ge2–O8", "group": "OH", "length_ang": 1.825, "bond_order": 0.68, "charge": -0.85, "hydrogen_bonds_accepted": 1, "angle_from_the_leaving_atom": 84}], "other_changing_bonds": [{"atoms": "H5–H20", "length_ang": 0.937, "bond_order": 0.48}, {"atoms": "O9–H20", "length_ang": 1.329, "bond_order": 0.33}]}, "the products' complex"], "barrier_at_25_C_kJ_per_mol": {"ωB97M-V": 145.7, "PBE0-D3(BJ)": 136.1, "r²SCAN-D4": 118.6, "LC-ωPBE-D3(BJ)": 148.9, "CCSD(T)": 161.7, "ωB97M-V in C-PCM": 147.0}}, "net_reaction": {"about": "That bond's reaction with the neutral reagent, between separate molecules in the continuum with no explicit water, each at 1 mol/L but for water, which is pure. Against eight measured equilibria, ωB97M-V's net reactions are 28 kJ/mol (109%) too favourable for the four in which HF replaces a borate's OH, and 6 (47%) off on average for the rest.", "smiles": "O + [OH][GeH]([OH])[OH] >> [H][H] + [OH][Ge]([OH])([OH])[OH]", "free_energy_at_25_C_kJ_per_mol": {"ωB97M-V": -14.8, "PBE0-D3(BJ)": -10.3, "r²SCAN-D4": -22.5, "LC-ωPBE-D3(BJ)": -12.5, "CCSD(T)": -14.0, "ωB97M-V in C-PCM": -23.0}, "energy_without_thermal_terms_by_ωB97M-V_kJ_per_mol": -2.6}, "other_saddles_or_held_points": {"about": "These are the structures' own B3LYP-D4 energies, with no thermal terms, above the reactants' complex. None is on the paths above.", "list": [{"between": ["the reactants' complex", "an adduct"], "is_a_saddle": true, "energy_kJ_per_mol": 34.3, "changing_bonds_ang": ["Ge–O 2.96"]}, {"between": ["the products' complex", "a side reaction's product"], "is_a_saddle": true, "energy_kJ_per_mol": 154.4, "changing_bonds_ang": ["Ge–H 1.82", "H–H 0.95", "O–H 1.31"]}]}, "starts_in_the_search": 9210, "series": ["Ge–H, with OH or SiH₃ on the centre, in which what changes is the number of SiH₃ groups on the centre", "Ge–H, with OH or GeH₃ on the centre, in which what changes is the number of GeH₃ groups on the centre", "Ge(OH)₃–H with each etchant"], "structures_ang": {"the separate cluster": ["O 0.919 1.041 0.982", "Ge -0.116 0.253 -0.247", "O 0.685 -1.227 -0.869", "O -1.485 -0.182 0.819", "H 1.737 1.402 0.603", "H -0.473 1.106 -1.458", "H 0.963 -1.829 -0.159", "H -2.231 -0.564 0.329"], "the reactants' complex": ["O 1.577 -0.729 -0.586", "Ge 1.143 0.688 -1.608", "O 1.046 2.132 -0.557", "O -0.450 0.345 -2.346", "H 2.151 0.922 -2.722", "O 1.494 -0.124 2.068", "O -2.073 -0.372 -0.191", "O -0.735 1.362 1.430", "O -0.443 -2.535 -0.118", "H 1.644 -0.490 0.378", "H 0.403 1.989 0.179", "H -1.126 0.133 -1.660", "H 2.199 0.472 2.364", "H 0.693 0.446 1.989", "H -1.620 -1.252 -0.118", "H -3.026 -0.550 -0.197", "H -1.339 0.763 0.924", "H -1.298 1.902 2.004", "H -0.565 -3.139 -0.866", "H 0.325 -1.964 -0.369"], "saddle 1": ["O 0.722 -1.427 0.748", "Ge -1.020 -0.899 1.005", "O -1.624 -2.420 0.052", "O -1.688 0.263 -0.271", "H -1.875 -1.255 2.230", "O 1.260 2.117 0.555", "O 0.356 1.343 -1.545", "O -0.249 0.671 1.928", "O 1.639 -0.978 -1.780", "H 1.319 -0.846 1.244", "H -1.141 -2.547 -0.779", "H -2.242 -0.243 -0.887", "H 1.071 3.058 0.701", "H 0.621 1.561 1.194", "H 0.881 0.519 -1.769", "H 0.859 1.793 -0.538", "H -0.501 0.974 -1.167", "H -0.941 1.178 2.379", "H 1.308 -1.260 -0.888", "H 1.248 -1.602 -2.411"], "intermediate 1": ["O -1.641 -2.379 0.027", "Ge -1.129 -0.816 0.974", "O 0.630 -1.356 0.888", "O -1.682 0.269 -0.439", "H -2.116 -1.135 2.108", "O 1.121 2.395 0.541", "O 0.360 1.252 -1.594", "O -0.459 0.782 1.860", "O 1.701 -0.951 -1.567", "H -1.079 -2.540 -0.747", "H 1.177 -0.743 1.406", "H -2.180 -0.274 -1.072", "H 0.542 1.797 1.119", "H 2.037 2.208 0.799", "H 0.935 0.411 -1.699", "H 0.769 1.774 -0.797", "H -0.526 0.888 -1.194", "H -1.186 1.266 2.279", "H 1.400 -1.616 -2.205", "H 1.326 -1.230 -0.688"], "saddle 2": ["O 1.246 -1.246 0.381", "Ge 1.500 0.511 0.002", "O 2.463 1.539 1.120", "O 0.317 1.283 -1.139", "H 0.186 0.776 1.243", "O -2.371 0.848 -1.284", "O -1.080 -2.561 0.919", "O -1.948 -0.040 1.212", "O 2.919 0.344 -1.140", "H 1.926 -1.781 -0.062", "H 1.944 1.812 1.892", "H 0.744 1.445 -1.998", "H -2.830 1.700 -1.350", "H -1.407 1.067 -1.314", "H -1.779 -1.018 1.112", "H -1.397 -3.006 0.119", "H -2.258 0.269 0.316", "H -0.668 0.436 1.207", "H -0.205 -2.172 0.672", "H 2.699 -0.206 -1.907"], "the products' complex": ["O -2.636 0.688 1.521", "Ge -1.128 0.137 0.769", "O -1.508 -1.050 -0.478", "O -0.209 -0.474 2.147", "H -4.027 2.099 -0.957", "O -0.255 1.469 -0.066", "O 0.678 -1.830 -1.866", "O 2.104 0.336 -0.957", "O 2.361 -0.995 1.440", "H -3.262 1.044 0.869", "H -0.705 -1.361 -0.982", "H 0.739 -0.672 1.915", "H 2.997 -0.572 2.037", "H -0.070 2.213 0.531", "H 1.299 -1.101 -1.626", "H 1.071 -2.630 -1.486", "H -3.933 1.395 -1.233", "H 2.723 0.897 -1.448", "H 2.429 -0.495 0.593", "H 1.331 0.901 -0.722"], "saddle 3": ["O -0.771 3.109 -0.082", "Ge 0.197 1.554 -0.260", "O -0.135 0.951 1.398", "O 1.733 2.427 -0.655", "H 1.321 0.174 -0.577", "O 0.642 -1.627 2.355", "O -1.633 -1.732 -1.314", "O -0.776 0.830 -1.624", "O 0.814 -2.018 -0.309", "H -1.635 2.945 0.324", "H 0.229 0.068 1.613", "H 1.583 3.386 -0.602", "H 1.456 -1.730 2.874", "H -0.058 -2.026 2.896", "H -1.778 -2.140 -2.182", "H -0.118 -2.060 -0.673", "H -1.412 -0.784 -1.501", "H -1.480 1.450 -1.878", "H 0.727 -2.047 0.678", "H 1.095 -0.731 -0.480"]}, "run_times": ["search by a learned potential (OrbMol-v2) plus a model of solvation, 2 runs (12 to 20 atoms): 287 to 1,067 s each on 16 vCPUs (AMD EPYC).", "convergence of saddles, with the descents to their ends, by B3LYP-D4 in C-PCM water, in PySCF, 5 runs (20 atoms): 335 to 1,056 s each on 8 vCPUs (AMD EPYC).", "relaxation of the lowest candidates by B3LYP-D4 in C-PCM water, in PySCF, 3 runs (20 atoms): 194 to 289 s each on 8 vCPUs (AMD EPYC).", "vibrations by B3LYP-D4 in C-PCM water, in PySCF, 6 runs (20 atoms): 261 to 402 s each on 16 vCPUs (AMD EPYC, Intel Xeon).", "def2-TZVPD single points in PySCF, in four functionals in SMD water, and in ωB97M-V also in C-PCM and a vacuum, 12 runs (2 to 20 atoms): 5 to 472 s each on 4 vCPUs (AMD EPYC, Intel Xeon).", "search by a learned potential (OrbMol-v2) plus a model of solvation, 4 runs (2 to 9 atoms): 10 to 198 s each on 4 vCPUs (AMD EPYC, Intel Xeon).", "relaxation of the lowest candidates by B3LYP-D4 in C-PCM water, in PySCF, 5 runs (2 to 12 atoms): 12 to 133 s each on 4 vCPUs (AMD EPYC, Intel Xeon).", "vibrations by B3LYP-D4 in C-PCM water, in PySCF, 5 runs (2 to 12 atoms): 4 to 235 s each on 4 vCPUs (AMD EPYC, Intel Xeon)."]}